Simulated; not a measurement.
{"formula": "Ce2Ac2O7", "space_group": "Fd-3m", "property": "spin–orbit splittings at the band edges", "method": {"name": "r²SCAN with spin–orbit coupling", "program": "dft", "known_error": "In our tests on 11 semiconductors with no atom heavier than tellurium, r²SCAN's split-off energies were typically 5% under the measured ones (in Carrier and Wei, arXiv:cond-mat/0403409), while its gaps are usually too narrow, and its spin splittings have had only one test against measurement (Sakano et al., arXiv:1205.3005)."}, "notes": ["The bands, and so the gap, were made self-consistent with spin–orbit coupling, with no atom moved.", "The crystal has an inversion, which with time reversal keeps every level twofold, so no band's spins are split.", "The remaining notes are on the crystal's structure and ground state.", "The gap in r²SCAN is typically 20 to 30% too narrow, by our tests.", "With spin–orbit coupling a gap in r²SCAN is usually too narrow, so it needn't be nearer the real one than the gap without."], "values": {"r²SCAN_gap_without_the_coupling_eV": 2.55, "r²SCAN_gap_with_the_coupling_eV": 2.4, "valence_top_at": "Γ", "conduction_bottom_at": "L", "valence_spin_splitting_meV": 0, "valence_spin_splitting_coefficient_α_eV_Å": 0, "conduction_spin_splitting_meV": 0, "conduction_spin_splitting_coefficient_α_eV_Å": 0}, "structure": {"origin_choice": 2, "cell": {"a": 11.395}, "sites": [["Ce", "16c", 0, 0, 0], ["Ac", "16d", 0.5, 0.5, 0.5], ["O", "8b", 0.375, 0.375, 0.375], ["O", "48f", 0.3393, 0.125, 0.125]], "relaxed_in": "r²SCAN", "starting_structure": "a calculated one from the Alexandria database"}, "ground_state": {"method": "r²SCAN", "program": "dft", "energy_above_hull_meV_per_atom": 0, "magnetic_order": "none"}, "notes_on_the_results": {"notes": ["Without the coupling, neither edge is a threefold level that lies clear of the other bands, so no split-off energy is given."]}, "run_times": {"this_property": ["r²SCAN+SOC single point with band energies (22 atoms, 3×3×3 k-mesh, with a search for the band edges over many further k-points): 3.9 min on 16 vCPUs (Intel Xeon)."]}}